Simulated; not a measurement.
{"formula": "YPO4", "space_group": "I4_1/amd", "property": "relaxed structure and ground state", "method": {"name": "r²SCAN", "program": "VASP 6.6.1", "in_general": "The crystal is relaxed with density functional theory in VASP, a plane-wave PAW code, using r²SCAN, a meta-GGA functional, with spin. DFT starts from a learned potential's guess (PET-MAD or PET-OMat) where that lies near the starting structure, and from the starting structure too where the guess goes far. A few collinear magnetic orders are tried wherever a moment survives, and the relaxation keeps the starting symmetry unless such an order lowers it. All this is at 0 K, for perfectly ordered crystals, without zero-point energy, spin–orbit coupling, a Hubbard U or long-range dispersion forces. VASP gives the energies, forces and stresses, and our own optimiser moves the atoms and the cell, with the stress corrected for the finite cutoff."}, "structure": {"origin_choice": 2, "cell": {"a": 6.903, "c": 6.024}, "sites": [["Y", "4a", 0, 0.75, 0.125], ["P", "4b", 0, 0.25, 0.375], ["O", "16h", 0, 0.0755, 0.2158]], "relaxed_in": "r²SCAN", "starting_structure": "a measured one from the Crystallography Open Database", "before_relaxation": {"space_group": "I4_1/amd", "origin_choice": 2, "cell": {"a": 6.882, "c": 6.018}, "sites": [["Y", "4a", 0, 0.75, 0.125], ["P", "4b", 0, 0.25, 0.375], ["O", "16h", 0, 0.0749, 0.2147]]}}, "values": {"volume_Å3_per_atom": 11.96, "density_g_per_cm3": 4.25, "formation_energy_eV_per_atom": -3.302, "cohesive_energy_eV_per_atom": 6.43, "band_gap_eV": 6.58, "least_direct_gap_eV": 6.79, "magnetic_order": "none"}, "measured": ["Measured at an unlisted temperature: a = 6.882 Å and c = 6.018 Å (Milligan et al., Inorganica Chimica Acta 60, 39, 1982; COD 1530427). The relaxed volume is 0.7% larger. In the measured cell, the relaxed fractional coordinates put every atom within 0.01 Å of its measured place."], "notes_on_the_results": {"notes": ["Relaxed YPO₄: space group I4_1/amd, 12 atoms in the primitive cell, 11.96 Å³ per atom, 4.25 g/cm³", "Neighbours: Y has 8 O (4 at 2.31 and 4 at 2.38 Å) [distorted YO₈ triangular dodecahedron]. P has 4 O at 1.54 Å. O has 1 P at 1.54 Å and 2 Y at 2.31 and 2.38 Å. The shortest Y–Y distance is 3.77 Å.", "Formation energy: −3.302 eV per atom, from hcp Y (space group P6_3/mmc, ferromagnetic in r²SCAN, unlike the real metal; the moments lower it by about 40 meV per atom), black P (space group Cmce; measured enthalpies usually start from red P or else from white P, which lies higher) and O₂ molecules.", "Magnetism: no moments survive from a start with parallel spins.", "Band gap (r²SCAN): 6.58 eV, indirect, from Γ to a point near k = (0.36, 0.36, 0). The least direct gap is 6.79 eV, at a point near k = (0.19, 0.19, 0). Here k is in the reciprocal axes of the conventional cell."]}, "run_times": {"this_calculation": ["VASP, r²SCAN single point, 2 runs (12 atoms): 1.9 min (144 k-points) and 2.6 min (32 k-points, spin-polarised, light settings) on 4 vCPUs.", "The learned potential PET-OMat, finite-difference Hessian to precondition DFT's relaxation (12 atoms): 11 s on 4 vCPUs (AMD EPYC).", "VASP, r²SCAN relaxation (12 atoms, 32 k-points, 2 steps): 2.8 min on 4 vCPUs (AMD EPYC).", "VASP, r²SCAN single point with band energies (12 atoms, 4×4×4 k-mesh, bands at 102 k-points): 4.8 min on 4 vCPUs (Intel Xeon).", "Together these used 49 vCPU-minutes."]}}